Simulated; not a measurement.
{"formula": "Ca12Bi4PN3", "space_group": "Im-3m", "property": "Bader charges", "method": {"name": "r²SCAN+rVV10, with Bader's analysis of the density", "program": "our DFT code", "known_error": "In our tests on over 100 crystals, our DFT code's and VASP's mean charges of an element differed by 0.01 e in the median, and by about 0.3 e at most, in perchlorates, where our DFT code's match a calculation with all the electrons."}, "notes": ["A Bader charge is not an oxidation state: in a salt it's usually smaller, and in an alloy it also counts how the atoms share the space.", "Our own script averages the atoms' charges, and gives any maximum of the density on a bond between two like atoms of a non-metal or metalloid to those atoms.", "The values leave out spin–orbit coupling.", "The remaining notes are on the crystal's structure and ground state.", "The ground state's two gaps alone don't show whether spin–orbit coupling has inverted the bands.", "Without spin–orbit coupling, the gap in r²SCAN+rVV10 of a compound of Pb, Bi or Po can be far wider than the real one, as it is in PbTe and Bi₂Te₃.", "With spin–orbit coupling a gap in r²SCAN+rVV10 is usually too narrow, unless the bands are inverted, so it needn't be nearer the real one than the gap without."], "structure": {"cell": {"a": 9.985}, "sites": [["Ca", "12d", 0.25, 0, 0.5], ["Ca", "12e", 0.2666, 0, 0], ["Bi", "8c", 0.25, 0.25, 0.25], ["P", "2a", 0, 0, 0], ["N", "6b", 0, 0.5, 0.5]], "relaxed_in": "r²SCAN+rVV10", "starting_structure": "a calculated one from the Alexandria database"}, "values": {"mean_charges_e": {"Ca": 1.38, "Bi": -2.06, "P": -2.09, "N": -2.08}, "mean_basin_volumes_Å3": {"Ca": 14.8, "Bi": 56.4, "P": 32.9, "N": 20.8}}, "ground_state": {"method": "r²SCAN+rVV10", "program": "our DFT code", "energy_above_hull_meV_per_atom": 30, "magnetic_order": "none"}, "run_times": {"this_property": ["Our DFT code, r²SCAN+rVV10 single point with Bader charges (20 atoms, 5×5×5 k-mesh): 49 s on 4 vCPUs (AMD EPYC)."]}}